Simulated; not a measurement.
{"formula": "Ba2YFeO6", "space_group": "Fm-3m", "property": "orbital make-up of the electronic states", "method": {"name": "r²SCAN+U (U = 2.5 eV on Fe), with Löwdin's projections of the states", "program": "our DFT code", "known_error": "In our tests on eleven compounds of Cr to Ni, VASP's U, which acts on other orbitals than our DFT code's, gave the d states 1 to 9 points more of the valence edge, in one made the lowest empty state another band's, and moved the d states' centre up by up to 0.4 eV and the anion's p down by up to 0.6 in the five where those were compared, while another choice of orbitals often changes a share by 10 to 60% of itself."}, "notes": ["Our DFT code projects the states on free atoms' orbitals, made orthogonal by Löwdin's method, and our own script averages over energy, so counts and shares are approximate.", "A shell's centre is the mean energy of the middle 80% of its filled states, over all its element's atoms, and its marks are the means around their 10% and 90% points. Its count includes its share of the bonds, so a formally empty shell has one too.", "What a shell has below the lowest energy that is counted, as in the 2s bands of N, O and F, is left out, so its count can be short.", "Energies are from the valence-band top, and states are counted down to −12 eV, or −17 for Ba 5p. A shell may have gaps between its marks, so its centre is a mean and needn't be a level. Weight in a distant band can pull a mark far out, and the centre too.", "The U lowers the filled states of the shell that it acts on and raises the empty ones, so these figures depend on its size.", "The shares of the highest filled and the lowest empty state are means over any states that are degenerate with them. Those within 0.3 eV can differ, since a flatter band nearby can outweigh that state.", "The rest of the states lies in shells that aren't named, such as most elements' outer s, or in no orbital, as between the atoms. Most metals' empty p shells aren't projected on, so their neighbours' counts and shares take in part of that weight.", "The empty d shell of Ba is projected on for the shares, and not for the counts.", "The d shells of Ba and Y are wide enough to take in part of the neighbours' states, so their weight in the filled states can be too high.", "These states are calculated without spin–orbit coupling, which would split Ba 5p.", "The remaining notes are on the crystal's structure and ground state.", "In our tests on oxides, the gap in r²SCAN with a U missed measured ones by 0.5 eV on average, and was about as often too wide as too narrow.", "r²SCAN+U can choose the wrong magnetic order, or give one to a crystal that really has none."], "caution": "The crystal's structure or ground state is in some doubt; see the notes after the results.", "values": {"filled_shells": {"Ba 5p": {"electrons_per_atom": 5.9, "centre_eV": -10.5, "lower_mark_eV": -10.8, "upper_mark_eV": -9.4}, "Y 4d": {"electrons_per_atom": 1.4, "centre_eV": -2.65, "lower_mark_eV": -7.2, "upper_mark_eV": -1.1}, "Fe 3d": {"electrons_per_atom": 5.6, "centre_eV": -5.48, "lower_mark_eV": -6.5, "upper_mark_eV": -2.5}, "O 2p": {"electrons_per_atom": 5.1, "centre_eV": -1.9, "lower_mark_eV": -4.3, "upper_mark_eV": -0.5}}, "shares_within_0.3_eV_of_the_valence_band_top_percent": {"O 2p": 97, "Ba 5d": 2, "the rest": 1}, "shares_within_0.3_eV_of_the_conduction_band_bottom_percent": {"O 2p": 51, "Fe 3d": 32, "Y 4d": 7, "Ba 5d": 1, "the rest": 9}, "shares_of_the_highest_filled_state_percent": {"O 2p": 98, "Ba 5d": 1, "the rest": 1}, "shares_of_the_lowest_empty_state_percent": {"O 2p": 46, "Fe 3d": 34, "Y 4d": 13, "the rest": 8}}, "structure": {"cell": {"a": 8.201}, "sites": [["Ba", "8c", 0.25, 0.25, 0.25], ["Y", "4a", 0, 0, 0], ["Fe", "4b", 0.5, 0.5, 0.5], ["O", "24e", 0.2708, 0, 0]], "relaxed_in": "r²SCAN+U (U = 2.5 eV on Fe)", "starting_structure": "a calculated one from the Alexandria database"}, "ground_state": {"method": "r²SCAN+U", "program": "our DFT code", "energy_above_hull_meV_per_atom": 13, "magnetic_order": "antiferromagnetic"}, "notes_on_the_results": {"notes": ["The highest energy at which Ba 5p holds most of the states is −10.20 eV, and the next band begins 3.65 eV above that.", "The remaining notes are on the crystal's structure and ground state.", "In rougher runs, whose k-points may differ, another magnetic order has nearly the lowest one's energy, and a gap in r²SCAN+U that is about 0.5 eV wider."]}, "run_times": {"this_property": ["Our DFT code, r²SCAN+U single point with density of states, 2 runs (20 atoms, 100 k-points, 700-point k-mesh for the density of states, spin-polarised): 46 to 62 s each on 16 vCPUs (AMD EPYC).", "Of these, the runs added for the analysis of the shells (methods run: r²SCAN+U) used 12 vCPU-minutes.", "Of these, the runs added for the analysis of the band edges (methods run: r²SCAN+U) used 17 vCPU-minutes.", "A calculation may also rest on runs that weren't added for it."]}}